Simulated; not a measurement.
{"formula": "LaBO3", "space_group": "P2_1/m", "property": "point defect", "of": {"defect": "O vacancy", "site": ["O", "2e", 0.8264, 0.25, 0.8836]}, "method": {"name": "r²SCAN supercell at one k-point, searched from several starting structures in PBEsol, corrected for its size, and set against HSE06's band edges", "program": "VASP 6.6.1, with our DFT code for the band edges and the permittivity, and pydefect 0.10.1 for the correction", "known_error": "Seven anion vacancies' levels were 0.6 eV from measured ones on average; formation energies were 0.5 eV off for Schottky and Frenkel pairs, nearly all in halides, and a like calculation of neutral oxygen vacancies was 0.8 eV off."}, "notes": ["Charges from +2 to −2 were calculated, in a supercell of 60 atoms whose images lie 10.0 Å apart. There, at one mean-value k-point, away from Γ, VASP relaxed eleven defect structures with PBEsol, and then, with r²SCAN, the best at each charge that the defect held. A relaxation stops, often at its first step in the second functional, once it is predicted to gain under 4 meV more in the first or 8 meV in the second, and that gain is counted. One that runs out of steps may have up to 50 meV left. The size correction (after Kumagai and Oba) uses a static permittivity of 11.9 to 17.5 by axis. Of two sites it is on the one that is lowest at a charge of +2, by 0.55 eV in PBEsol. Its other charges were started only there, and on another site its levels may differ.", "The remaining notes are on the crystal's structure and ground state.", "A real form can lie above another if it is made at high pressure or temperature. DFT can also misrank two forms, as r²SCAN puts rutile above anatase, and hcp Co above bcc.", "The gap in r²SCAN is typically 20 to 30% too narrow, by our tests."], "caution": "Some of these results are doubtful; see the notes after them.", "structure": {"cell": {"a": 4.188, "b": 5.09, "c": 6.339, "beta": 107.87}, "sites": [["La", "2e", 0.12, 0.25, 0.2756], ["B", "2e", 0.4974, 0.25, 0.753], ["O", "2e", 0.8264, 0.25, 0.8836], ["O", "4f", 0.3421, 0.0173, 0.6721]], "relaxed_in": "r²SCAN", "starting_structure": "a measured one from the Crystallography Open Database"}, "values": {"host_band_gap_eV": 6.25, "stable_charges": [2, 0, -1, -2], "transition_levels": [{"charges": "+2/0", "above_valence_band_eV": 3.63, "below_conduction_band_eV": 2.62}, {"charges": "0/-1", "above_valence_band_eV": 5.19, "below_conduction_band_eV": 1.06}, {"charges": "-1/-2", "above_valence_band_eV": 5.52, "below_conduction_band_eV": 0.73}], "formation_energy_with_fermi_level_at_valence_band_top_eV": {"+2": -5.53, "+1": -1.58, "0": 1.74, "-1": 6.93, "-2": 12.45}, "formation_energy_with_fermi_level_in_mid_gap_eV": 0.72, "growth_for_these_energies": {"favours_the_defect": "most", "chemical_potentials_from_elements_at_0_K_eV": {"O": -4.66}, "in_equilibrium_with": ["solid La₂₆O₂₇(BO₃)₈ from the Materials Project", "solid LaB₆ from the Materials Project"]}, "opposite_growth": {"chemical_potentials_from_elements_at_0_K_eV": {"O": -1.1}, "in_equilibrium_with": ["O₂ gas at 1000 K and 1 bar"], "adds_to_formation_energy_eV": 3.56}, "unpaired_electrons": {"+2": 0, "0": 0, "-1": 1, "-2": 0}, "capture_of_a_carrier": {"charge_before": 0, "captures": "hole", "zero_phonon_line_eV": 3.32, "relaxation_energy_eV": 1.39, "mean_phonon_energy_meV": 85, "huang_rhys_factor": 16.3, "classical_barrier_to_nonradiative_capture_eV": 0.68, "emission_peak_if_radiative_eV": 1.94, "emission_width_at_300_K_eV": 0.84}}, "ground_state": {"method": "r²SCAN", "program": "our DFT code", "energy_above_hull_meV_per_atom": 16, "magnetic_order": "none"}, "notes_on_the_results": {"notes": ["Aligned by the mean electrostatic potential, HSE06's valence-band top lies 0.76 eV below r²SCAN's, and its conduction-band bottom 0.71 eV above r²SCAN's, whose gap is 4.78 eV with the supercell's settings. Unless it is said below, a deep level stays put while those edges move, so its depth changes by that edge's shift.", "The level (+2/0) takes more than one electron at once (negative U), and there the charge +1 lies 0.31 eV higher.", "At a charge of +2, one B atom nearby moves 1.1 Å away from the site, and then has 3 O at 1.34 to 1.50 Å. At a charge of 0, its nearest B (at first 1.37 Å away) moves about 0.15 Å inwards. At a charge of −1, with one unpaired electron and 61% of the atoms' spin on one B and three La, its nearest B (at first 1.37 Å away) moves about 0.15 Å inwards. At a charge of −2, its nearest B (at first 1.37 Å away) moves about 0.1 Å inwards.", "At a charge of 0 the defect can capture a hole from the valence-band top, which frees 3.32 eV. The atoms then move, by 3.2 amu^½ Å in mass-weighted distance, and give 1.39 eV to phonons, so the emission peaks at 1.94 eV. Of that relaxation, 0.49 eV is the correction for the cell's size, mostly for the ions' polarisation beyond it. The motion and its forces are only those within the cell. By the forces that set off that motion, the phonons' mean energy is 85 meV, and so the Huang–Rhys factor is 16. That makes the band 0.81 eV wide at half its height in the cold, and 0.84 eV at 300 K. The two states' parabolas cross 0.68 eV up, which is the classical barrier to capture without light. Any error in HSE06's gap passes into these energies. This capture is at the level (+1/0), 3.32 eV above the valence-band top and 2.93 eV below the conduction-band bottom. That isn't among the levels above, since the state at a charge of +1 misses being stable by 0.31 eV where it comes nearest. In that state, with one unpaired electron and 44% of the atoms' spin on one B, its nearest B (at first 1.37 Å away) moves by under 0.05 Å on average. Stiff modes rule the phonons' mean energy, so the Huang–Rhys factor is a lower bound. The hole is taken from its band's edge, though by this method it first traps itself in this crystal, by 0.56 eV, which would lower the zero-phonon line by as much. In our tests in GaN, this method's emission peaks were 0.15 to 0.9 eV too low.", "Much of the conduction-band bottom lies on La, whose 4f levels r²SCAN misplaces, so the defect's levels are less sure than usual.", "O₂ is taken as no richer than at 1000 K and 1 bar, and all else is at 0 K. With the Fermi level less than 2.77 eV above the valence-band top, or less than 0.03 eV below the conduction-band bottom, its energy is below zero, so it would form until it had pushed the Fermi level back.", "Only the nearest neighbours are listed, so longer bonds may be left out. HSE06 often makes so wide a gap too narrow, by a few tenths of an eV or, in the widest, by over 2 eV, so levels may lie further from one edge or both than is given, and one just inside the true gap may be missed. The edges' error also passes into the formation energies of charged states, and of those with a shallow or localised carrier.", "The remaining notes are on the crystal's structure and ground state.", "The crystal lies 16 meV per atom above another structure of this formula, a measured one (COD 2208746) in space group Pnma."]}, "run_times": {"this_property": ["Our DFT code, r²SCAN single point (10 atoms, 72 k-points): 7 s on 4 vCPUs (AMD EPYC).", "Our DFT code, HSE06 single point with band energies (10 atoms, 40 k-points, bands at 3 k-points): 35 s on 16 vCPUs (AMD EPYC).", "Our DFT code, r²SCAN single point with band energies (10 atoms, 144 k-points, bands at 4 k-points): 9 s on 4 vCPUs (AMD EPYC).", "Our DFT code, r²SCAN DFPT Γ-point phonons, permittivity and Born charges with their ground state (10 atoms, 72 k-points, further k-points of its own for the field's response): 13 s on 16 vCPUs (AMD EPYC).", "pydefect, finite-size charge corrections, 15 runs: 2 s each on 4 vCPUs, summing to 30 s.", "Its runs, timed or not, include those on the perfect crystal, and any on an element, but not those behind its hull of competing phases."]}}